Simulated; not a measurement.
{"material": "amorphous SiO₂/largely crystalline HfO₂ with an oxide layer of 50% Cs and 50% Te", "family": "dipole layers between amorphous silica and largely crystalline hafnia", "design": {"dopant": "Te", "codopant": "Cs", "share": 50}, "added_cations_1e14_per_cm2": {"Cs": 3.63, "Te": 3.63}, "method": "Learned potentials made this structure. NEP89 quenched the two films, and PET-MAD relaxed them, and then, with every mass set to 25 u, melted the middle of the stack at 5000 K, held it at 3200 K for 4.5 ps, cooled it to 1400 K in 9 ps and then to 100 K, and relaxed it. r²SCAN at 500 eV (PAW, Γ point, dipole correction) then relaxed it for up to 12 steps, towards 0.12 eV/Å. Atoms tagged 0 stayed where the potentials put them, and those tagged 2 moved as one body. The undoped stacks' and crystalline oxides' values were calculated beforehand in the DFT code, with the same PAW files. A threshold shift is the vacuum step of a blank, which is the same stack with a layer of HfO₂, less this stack's.", "check_against_measurements": "This method missed its check: for six elements, differences between mean shifts were 0.32 V off, where 0.25 was allowed and predicting no change gives 0.44. That supports a large change's direction, and not its size. The other quantities are unchecked. No measured shift was compared for Cs. No measured shift was compared for Te.", "limits": "There is no silicon channel, gate metal or fixed charge, and the layer was put at the interface by hand. The potentials have no explicit long-range electrostatics. PET-MAD's energies favour large dipoles more than r²SCAN's do, so it probably exaggerates differences between layers. The slab's free faces can set its gap. The melt's height is fixed by an assumed volume for each oxide, which the added thickness mostly repeats.", "note": "This is one small glass. Its step scatters from glass to glass by 0.6 to 1.2 V, depending on the layer, so only the mean of many is a prediction. A state's shares are as the DFT code divides it among the atoms, and another division would give other shares.", "zero_of_the_shifts": "The blank only adds HfO₂ to HfO₂, which should shift nothing, yet its vacuum step lies 0.26 ± 0.05 V from that of the stack with no layer, for an unknown cause. So the zero of these shifts is unsure by about that much, and those from the blank were mostly more negative than the measured ones.", "threshold_shift_of_all_cells_V": {"mean": -1.445, "standard_error": 0.093, "cells": 127, "mean_from_the_stack_with_no_layer": -1.183}, "r2SCAN": {"vacuum_step_hafnia_less_silica_eV": -1.443, "slab_gap_eV": 2.88, "highest_filled_state_shares": {"O": 0.93, "Si": 0.06, "Hf": 0.0, "Te": 0.0, "Cs": 0.0}, "lowest_empty_state_shares": {"O": 0.44, "Si": 0.0, "Hf": 0.15, "Te": 0.39, "Cs": 0.02}, "threshold_shift_V": 0.054, "largest_force_left_eV_per_angstrom": 0.126, "dopants": {"Cs": {"effective_coordination_number": 6.67, "oxygen_bond_angstrom": 3.198, "share_of_its_oxygens_on_Si": 0.55, "share_of_its_oxygens_on_Hf": 0.36}, "Te": {"effective_coordination_number": 3.08, "oxygen_bond_angstrom": 1.912, "share_of_its_oxygens_on_Si": 0.17, "share_of_its_oxygens_on_Hf": 0.5}}, "Si_O_Si_bridges": 46, "oxygens_on_one_Si": 4, "O_O_bonds": 0}, "structure_from_the_learned_potentials": {"cell_angstrom": [10.5, 10.5, 30.0], "elements": "O O O Si O O Si Si O O O O O O Si O O Si Si O O O Si O O Si Si Si Si O O O Si Si O O O O O O O O O Si O Si O O O O O O Si Si Si O Si O Si O Si O O Si O Si Si O O O O O O O Hf O O O Hf O O O Hf O O O O Hf Hf Hf O Hf Hf Hf O Hf Hf O Hf O Hf Hf O O O Hf Hf O O O O O Hf O O O Hf O O O Hf Hf O Hf O Hf Hf O O O O O O O O O Hf O O O O O O O Te O O Cs O O Cs Te Cs O O O Te O O Te O Cs", "tags": "001010111011001110000110000011110101011110001100110011000111111100001100212122211211121222112121112111212212211112122212222121111112221122221212111111111111111111", "positions_angstrom": [[1.993, 1.491, 8.719], [4.124, 2.274, 7.322], [2.198, 8.568, 12.341], [9.264, 4.665, 5.797], [8.851, 9.298, 10.114], [5.684, 2.677, 5.29], [4.722, 9.971, 9.339], [3.85, 3.966, 11.063], [7.923, 1.2, 9.927], [8.797, 4.752, 7.352], [7.402, 8.586, 12.184], [0.498, 5.637, 9.346], [2.145, 7.383, 7.782], [10.11, 0.345, 8.474], [5.673, 5.649, 9.755], [10.101, 8.657, 12.352], [3.386, 3.517, 9.598], [0.971, 0.713, 7.711], [4.201, 2.12, 5.716], [4.209, 0.537, 5.354], [8.827, 8.846, 5.807], [3.952, 2.604, 11.974], [8.638, 0.006, 9.047], [0.707, 1.694, 6.428], [6.186, 9.282, 5.786], [2.077, 8.446, 6.549], [9.853, 7.606, 6.117], [4.667, 9.713, 6.174], [4.697, 1.253, 11.555], [4.831, 8.115, 12.033], [0.508, 3.948, 11.386], [4.488, 6.369, 9.084], [0.854, 7.152, 8.746], [10.059, 4.659, 10.252], [7.365, 2.613, 7.421], [5.33, 4.575, 10.993], [4.688, 10.034, 7.763], [3.442, 9.262, 10.066], [0.829, 6.385, 12.394], [0.9, 8.011, 10.126], [3.924, 0.035, 12.323], [10.065, 7.369, 7.743], [2.804, 2.816, 5.143], [7.881, 3.848, 8.339], [4.726, 0.989, 9.956], [7.755, 1.492, 11.522], [1.689, 9.894, 7.154], [1.978, 3.761, 7.42], [9.089, 3.594, 9.463], [6.661, 6.695, 10.601], [3.549, 8.567, 5.874], [7.71, 10.076, 7.81], [3.562, 9.07, 11.671], [1.414, 4.838, 12.476], [2.926, 2.761, 8.289], [8.186, 3.61, 5.124], [1.425, 3.113, 6.034], [6.028, 9.23, 9.977], [8.782, 9.32, 11.726], [8.694, 0.363, 12.254], [6.212, 8.116, 11.151], [8.244, 2.928, 12.054], [6.239, 1.251, 12.059], [0.867, 7.836, 11.735], [9.304, 6.249, 5.381], [7.235, 2.443, 5.799], [7.643, 9.903, 6.2], [7.726, 0.898, 5.508], [6.671, 4.693, 8.886], [2.868, 5.004, 11.754], [0.268, 4.088, 5.464], [0.856, 7.983, 5.565], [8.359, 4.795, 24.823], [9.236, 8.302, 21.175], [1.815, 3.043, 24.447], [5.515, 8.041, 17.26], [8.357, 1.296, 24.819], [0.343, 10.044, 23.062], [9.73, 8.293, 23.348], [4.21, 1.296, 21.188], [8.795, 4.864, 14.027], [0.341, 3.045, 23.06], [0.257, 8.139, 19.366], [1.716, 1.428, 20.887], [0.118, 0.9, 17.332], [3.066, 10.05, 22.864], [3.978, 10.103, 19.162], [1.815, 10.044, 24.449], [1.816, 6.542, 24.443], [7.066, 6.543, 24.451], [4.254, 3.107, 19.273], [2.888, 3.081, 20.731], [4.482, 8.295, 23.346], [2.686, 10.064, 20.731], [3.11, 8.296, 24.815], [8.155, 10.175, 20.73], [8.196, 6.45, 20.781], [6.607, 6.98, 19.769], [7.062, 3.043, 24.448], [9.07, 9.419, 19.018], [8.096, 3.035, 20.702], [0.291, 4.805, 19.622], [0.667, 1.294, 24.875], [0.192, 8.552, 17.331], [3.11, 4.793, 24.814], [9.729, 1.294, 23.348], [0.33, 1.525, 19.339], [5.918, 8.297, 24.876], [5.591, 3.042, 23.058], [5.871, 5.078, 17.533], [9.51, 1.24, 21.01], [4.134, 6.453, 19.205], [5.474, 1.246, 19.548], [3.068, 6.545, 22.86], [9.449, 6.398, 19.23], [5.594, 6.545, 23.061], [4.477, 1.293, 23.348], [0.668, 4.796, 24.873], [9.51, 4.777, 21.246], [8.317, 10.044, 22.864], [7.065, 10.044, 24.448], [9.727, 4.794, 23.348], [8.36, 8.294, 24.821], [5.498, 4.811, 19.55], [0.669, 8.291, 24.874], [2.832, 6.529, 20.734], [5.149, 8.31, 19.267], [5.642, 1.372, 17.402], [6.696, 3.027, 19.211], [1.514, 3.174, 19.029], [6.999, 4.76, 20.947], [8.316, 6.544, 22.865], [0.344, 6.543, 23.054], [5.917, 4.794, 24.872], [6.964, 1.347, 21.028], [1.698, 4.784, 21.052], [4.48, 4.793, 23.344], [5.916, 1.293, 24.874], [3.063, 3.039, 22.861], [3.108, 1.295, 24.824], [4.236, 4.819, 21.226], [8.313, 3.047, 22.864], [4.193, 8.283, 21.157], [5.596, 10.045, 23.055], [9.351, 9.992, 17.179], [6.446, 9.791, 19.773], [4.839, 6.239, 15.154], [5.718, 9.896, 14.795], [7.829, 1.226, 15.551], [1.661, 8.208, 20.92], [3.358, 3.438, 16.276], [7.324, 2.233, 17.037], [1.829, 6.948, 15.393], [8.997, 5.543, 11.171], [1.519, 4.305, 13.946], [9.503, 3.204, 19.222], [6.207, 6.502, 16.328], [1.452, 6.436, 19.079], [1.068, 10.073, 19.448], [7.809, 4.813, 12.515], [8.182, 0.992, 18.262], [10.401, 2.008, 14.175]]}, "structure_after_r2SCAN": {"cell_angstrom": [10.5, 10.5, 30.0], "elements": "O O O Si O O Si Si O O O O O O Si O O Si Si O O O Si O O Si Si Si Si O O O Si Si O O O O O O O O O Si O Si O O O O O O Si Si Si O Si O Si O Si O O Si O Si Si O O O O O O O Hf O O O Hf O O O Hf O O O O Hf Hf Hf O Hf Hf Hf O Hf Hf O Hf O Hf Hf O O O Hf Hf O O O O O Hf O O O Hf O O O Hf Hf O Hf O Hf Hf O O O O O O O O O Hf O O O O O O O Te O O Cs O O Cs Te Cs O O O Te O O Te O Cs", "tags": "001010111011001110000110000011110101011110001100110011000111111100001100212122211211121222112121112111212212211112122212222121111112221122221212111111111111111111", "positions_angstrom": [[1.993, 1.491, 8.719], [4.124, 2.274, 7.322], [2.202, 8.628, 12.338], [9.264, 4.665, 5.797], [8.862, 9.26, 10.079], [5.684, 2.677, 5.29], [4.748, 9.959, 9.336], [3.889, 3.952, 11.046], [7.949, 1.187, 9.935], [8.797, 4.752, 7.352], [7.404, 8.534, 12.144], [0.489, 5.643, 9.341], [2.145, 7.383, 7.782], [10.11, 0.345, 8.474], [5.686, 5.617, 9.762], [10.091, 8.595, 12.334], [3.382, 3.504, 9.602], [0.971, 0.713, 7.711], [4.201, 2.12, 5.716], [4.209, 0.537, 5.354], [8.827, 8.846, 5.807], [3.948, 2.579, 11.966], [8.644, -0.007, 9.043], [0.707, 1.694, 6.428], [6.186, 9.282, 5.786], [2.077, 8.446, 6.549], [9.853, 7.606, 6.117], [4.667, 9.713, 6.174], [4.756, 1.255, 11.548], [4.816, 8.07, 12.021], [0.597, 3.947, 11.337], [4.48, 6.378, 9.199], [0.854, 7.152, 8.746], [10.075, 4.662, 10.266], [7.365, 2.613, 7.421], [5.395, 4.476, 10.957], [4.688, 10.034, 7.763], [3.448, 9.291, 10.065], [0.924, 6.375, 12.404], [0.924, 8.0, 10.133], [4.005, 0.024, 12.329], [10.065, 7.369, 7.743], [2.804, 2.816, 5.143], [7.881, 3.848, 8.339], [4.797, 0.976, 9.956], [7.824, 1.478, 11.535], [1.689, 9.894, 7.154], [1.978, 3.761, 7.42], [9.074, 3.616, 9.482], [6.694, 6.628, 10.62], [3.549, 8.567, 5.874], [7.71, 10.076, 7.81], [3.585, 9.077, 11.66], [1.486, 4.825, 12.449], [2.926, 2.761, 8.289], [8.186, 3.61, 5.124], [1.425, 3.113, 6.034], [6.03, 9.173, 9.966], [8.782, 9.259, 11.687], [8.698, 0.29, 12.233], [6.2, 8.047, 11.132], [8.401, 2.875, 12.08], [6.288, 1.334, 12.073], [0.896, 7.822, 11.743], [9.304, 6.249, 5.381], [7.235, 2.443, 5.799], [7.643, 9.903, 6.2], [7.726, 0.898, 5.508], [6.656, 4.708, 8.825], [2.958, 5.025, 11.757], [0.268, 4.088, 5.464], [0.856, 7.983, 5.565], [9.19, 4.512, 24.179], [10.091, 8.025, 20.531], [2.646, 2.759, 23.803], [6.327, 7.718, 16.65], [9.188, 1.013, 24.174], [1.174, 9.76, 22.418], [10.561, 8.01, 22.704], [5.031, 1.023, 20.562], [8.8, 4.807, 14.056], [1.172, 2.762, 22.416], [1.108, 7.814, 18.736], [2.548, 1.16, 20.211], [1.077, 0.572, 16.679], [3.897, 9.767, 22.22], [4.782, 9.815, 18.539], [2.646, 9.76, 23.805], [2.647, 6.259, 23.799], [7.897, 6.26, 23.807], [5.102, 2.832, 18.62], [3.726, 2.801, 20.079], [5.313, 8.012, 22.701], [3.486, 9.781, 20.099], [3.941, 8.012, 24.171], [9.048, 9.895, 20.012], [9.044, 6.176, 20.136], [7.463, 6.731, 19.149], [7.893, 2.76, 23.804], [9.845, 8.94, 18.282], [8.953, 2.753, 20.087], [1.145, 4.52, 18.979], [1.498, 1.011, 24.231], [1.19, 8.266, 16.712], [3.941, 4.51, 24.169], [10.56, 1.01, 22.704], [1.14, 1.259, 18.669], [6.749, 8.014, 24.231], [6.422, 2.759, 22.413], [6.798, 4.803, 16.903], [10.362, 0.976, 20.392], [4.99, 6.158, 18.567], [6.328, 0.953, 18.974], [3.899, 6.262, 22.215], [10.302, 6.096, 18.594], [6.425, 6.262, 22.417], [5.308, 1.01, 22.704], [1.5, 4.513, 24.229], [10.359, 4.495, 20.61], [9.148, 9.761, 22.22], [7.896, 9.76, 23.803], [10.558, 4.511, 22.704], [9.191, 8.01, 24.177], [6.355, 4.523, 18.902], [1.5, 8.008, 24.23], [3.69, 6.233, 20.093], [5.996, 8.028, 18.64], [6.642, 1.061, 16.876], [7.551, 2.726, 18.617], [2.357, 2.898, 18.363], [7.852, 4.491, 20.293], [9.147, 6.26, 22.221], [1.175, 6.26, 22.409], [6.748, 4.51, 24.228], [7.825, 1.044, 20.408], [2.541, 4.494, 20.416], [5.312, 4.51, 22.699], [6.747, 1.01, 24.23], [3.894, 2.756, 22.216], [3.939, 1.012, 24.179], [5.085, 4.53, 20.582], [9.144, 2.764, 22.219], [5.032, 7.992, 20.519], [6.427, 9.761, 22.411], [10.324, 9.639, 16.527], [7.288, 9.522, 19.136], [6.056, 6.008, 14.473], [6.175, 9.801, 14.585], [8.766, 0.815, 15.123], [2.51, 7.906, 20.279], [4.092, 3.104, 15.717], [8.329, 1.908, 16.55], [3.072, 6.747, 15.007], [9.058, 5.507, 11.257], [1.645, 4.209, 13.88], [10.337, 2.947, 18.586], [7.293, 6.258, 15.795], [2.319, 6.137, 18.433], [1.788, 9.785, 18.908], [7.832, 4.723, 12.534], [9.252, 0.692, 17.81], [11.185, 1.555, 13.461]]}, "run_times": ["melt and quench of 2 cells with the learned potential PET-MAD, 64 runs (162 atoms): 2,031 to 5,428 s each on 4 vCPUs (AMD EPYC, Intel Xeon).", "r²SCAN relaxation, 127 runs (162 atoms): 138 to 1,164 s each on 16 vCPUs (AMD EPYC, Intel Xeon).", "HSE06 single point, 4 runs (162 atoms): 661 to 1,314 s each on 16 vCPUs (AMD EPYC, Intel Xeon)."]}